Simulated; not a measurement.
{"formula": "La4Sb2AsN2", "space_group": "C2/m", "property": "plasma frequency and Fermi velocity", "method": {"name": "r²SCAN+rVV10", "program": "The DFT code and BoltzTraP2 26.3.1", "known_error": "In our tests on 28 metals, its plasma frequencies missed the measured ones by 13% in the median and were mostly too high, most of all in the magnets Fe and FeSn, at 1.7 and 2.6 times the measured."}, "notes": ["BoltzTraP2 interpolated the bands from 614 irreducible k-points. The sums over the Fermi surface are at 300 K, without spin–orbit coupling. The plasma frequency is Drude's, unscreened. All electrons are taken to have one mean free path λ, which isn't calculated. Correlations that make electrons heavier are left out."], "structure": {"cell": {"a": 16.325, "b": 4.251, "c": 9.034, "beta": 120.17}, "sites": [["La", "4i", 0.224, 0, 0.1351], ["La", "4i", 0.4786, 0, 0.2122], ["Sb", "4i", 0.0966, 0, 0.5615], ["As", "2a", 0, 0, 0], ["N", "4i", 0.3228, 0, 0.0175]], "relaxed_in": "r²SCAN+rVV10", "starting_structure": "a calculated one from the Alexandria database"}, "values": {"plasma_frequency_eV": 1.79, "rms_fermi_velocity_1e5_m_per_s": 3.29, "resistivity_times_mean_free_path_1e-16_ohm_m2": 61.2, "lowest_plasma_frequency_eV": 0.69, "highest_plasma_frequency_eV": 2.69, "resistivity_times_mean_free_path_along_best_axis_1e-16_ohm_m2": 36.4, "resistivity_times_mean_free_path_along_worst_axis_1e-16_ohm_m2": 190}, "ground_state": {"method": "r²SCAN+rVV10", "program": "dft", "energy_above_hull_meV_per_atom": 60, "magnetic_order": "none"}, "notes_on_the_results": {"notes": ["The plasma frequency is 2.69 eV along b, 1.37 at 5° from c and 0.69 at 5° from the normal to the bc plane, with a root mean square of 1.79. On their own k-mesh, these sums have 0.34 states per eV and atom at the Fermi level.", "The resistivity times λ is 36.4 × 10⁻¹⁶ Ω m² along b, 61.4 at 3° from c and 190 at 3° from the normal to the bc plane, with a harmonic mean of 61.2."]}, "run_times": {"this_property": ["r²SCAN+rVV10 single point with band energies, 5 runs (9 atoms, 189 k-points): from 13 s (bands at 85 k-points) to 32 s (bands at 320 k-points) on 16 vCPUs (AMD EPYC), summing to 1.9 min.", "BoltzTraP2, band interpolation and Boltzmann transport, 3 runs (9 atoms, 3 bands): from 2 s (85 irreducible k-points) to 4 s (614 irreducible k-points) on 4 vCPUs (AMD EPYC), summing to 9 s.", "Together these used 31 vCPU-minutes."]}}